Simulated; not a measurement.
{"formula": "Rb3La2HoTe6", "space_group": "C2/m", "property": "effective masses", "method": {"name": "r²SCAN+rVV10 without spin–orbit coupling or phonons, as the bare bands' conductivity masses, averaged over each edge's carriers at 300 K", "program": "Our DFT code and BoltzTraP2 26.3.1", "known_error": "We have no test with 4f electrons in the core, and in our tests against HSE06 with spin–orbit coupling, r²SCAN's mean masses were 8% off for the electrons of 12 semiconductors and 13% off for the holes of nine, which were mostly too light."}, "notes": ["A carrier's mass is the harmonic mean over directions.", "The distance to the next band is the least at one k-point, among the states within 0.1 eV of the edge.", "Spin–orbit coupling on its heavy atoms can change the masses markedly.", "Real 4f levels, which are left out, can lie within the gap, and then take the place of a band edge.", "Coordinates of k are in the reciprocal axes of the conventional cell.", "The remaining notes are on the crystal's structure and ground state.", "Ho is calculated as trivalent, with its 4f electrons held in the core, so their moment and levels are left out. Its PAW file is pslibrary's, regenerated with an added f projector that was set by agreement with VASP.", "The ground state leaves out spin–orbit coupling, which may narrow its gap.", "The gap in r²SCAN+rVV10 is typically 20 to 30% too narrow, by our tests."], "structure": {"cell": {"a": 8.016, "b": 13.886, "c": 8.838, "beta": 107.63}, "sites": [["Rb", "2a", 0, 0, 0], ["Rb", "4g", 0, 0.3296, 0], ["La", "4h", 0, 0.1662, 0.5], ["Ho", "2d", 0, 0.5, 0.5], ["Te", "4i", 0.2489, 0, 0.7077], ["Te", "8j", 0.229, 0.3396, 0.7062]], "relaxed_in": "r²SCAN+rVV10", "starting_structure": "a calculated one from the Alexandria database"}, "values": {"electron_mass_mₑ": 0.58, "electron_masses_by_direction_mₑ": {"along b": 0.52, "at 2° from a": 0.53, "at 2° from the normal to the ab plane": 0.71}, "electron_density_of_states_mass_mₑ": 1.4, "effective_density_of_conduction_states_at_300_K_per_cm3": 4.3e+19, "conduction_bottom_at": "zone-boundary point k = (0, 1, 0)", "distance_to_the_next_conduction_band_eV": 0.14, "hole_mass_mₑ": 0.71, "hole_masses_by_direction_mₑ": {"along a": 0.52, "along b": 0.52, "normal to the ab plane": 2.7}, "hole_density_of_states_mass_mₑ": 1.3, "effective_density_of_valence_states_at_300_K_per_cm3": 3.7e+19, "valence_top_at": "Γ", "distance_to_the_next_valence_band_eV": 0.0}, "ground_state": {"method": "r²SCAN+rVV10", "program": "our DFT code", "energy_above_hull_meV_per_atom": 6, "magnetic_order_without_4f_moments": "none"}, "notes_on_the_results": {"notes": ["Two bands meet at the valence top, to within 5 meV."]}, "run_times": {"this_property": ["Our DFT code, r²SCAN+rVV10 single point with band energies, 6 runs (12 atoms, 3×3×3 k-mesh): from 11 s (bands at 38 k-points) to 46 s (bands at 320 k-points) on 16 vCPUs, summing to 2.8 min.", "BoltzTraP2, band interpolation and Boltzmann transport (12 atoms, 6 bands, 779 irreducible k-points): 28 s on 4 vCPUs (AMD EPYC).", "Together these used 47 vCPU-minutes."]}}